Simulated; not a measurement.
{"formula": "C16H30Cl4N4O2U", "space_group": "P-1", "property": "electric field gradients and quadrupole couplings", "method": {"name": "r²SCAN+rVV10", "program": "dft", "known_error": "In our tests on 74 crystals, 83 quadrupole couplings of various elements lay typically 10% from the measured ones, and within 25% four times in five, though small ones can be far off."}, "notes": ["The gradients are for atoms at rest. Vzz is the tensor's principal value of largest size. A coupling is the size of eQVzz/h, for the isotope's tabulated quadrupole moment Q (Stone, IAEA, INDC(NDS)-0833, 2021). A site's number counts its element's sites in the structure's order. The gradients are calculated with harder PAW data than usual, which can change the gradients at elements other than U by about a tenth.", "Spin–orbit coupling is left out, which can move the gradients at and beside U. In our tests it moved some heavy elements' by next to nothing, and Bi's in Bi₂Se₃ by over half.", "Our tests had no ²H, and no ¹⁴N in a molecule. Where water or a CH₃, NH₃ or NH₄ group turns, a measured coupling is an average, and can be far smaller.", "The remaining notes are on the crystal's structure and ground state.", "In a crystal of molecules, the gap in r²SCAN+rVV10 was typically 35 to 45% narrower than by G₀W₀ in our tests.", "With spin–orbit coupling a gap in r²SCAN+rVV10 is usually too narrow, so it needn't be nearer the real one than the gap without."], "caution": "Some of these results are doubtful; see the notes after them.", "structure": {"cell": {"a": 8.848, "b": 8.781, "c": 8.891, "alpha": 75.56, "beta": 68.03, "gamma": 64.43}, "sites": [["N", "2i", 0.224, 0.291, 0.2103], ["N", "2i", 0.2583, 0.078, 0.3964], ["H", "2i", 0.1477, 0.3508, 0.003], ["H", "2i", 0.158, 0.5301, 0.7511], ["H", "2i", 0.145, 0.5234, 0.0758], ["H", "2i", 0.1674, 0.9069, 0.5781], ["H", "2i", 0.1927, 0.4799, 0.3441], ["H", "2i", 0.2351, 0.2038, 0.5855], ["H", "2i", 0.2665, 0.0459, 0.1609], ["H", "2i", 0.3169, 0.5622, 0.5691], ["H", "2i", 0.3203, 0.8226, 0.3925], ["H", "2i", 0.3394, 0.3537, 0.6613], ["H", "2i", 0.3547, 0.6198, 0.8163], ["H", "2i", 0.3931, 0.8689, 0.5325], ["H", "2i", 0.4688, 0.2348, 0.9051], ["H", "2i", 0.481, 0.3779, 1.0024], ["H", "2i", 0.4581, 0.5377, 0.292], ["U", "1a", 0, 0, 0], ["C", "2i", 0.2193, 0.3907, 0.052], ["C", "2i", 0.2156, 0.3489, 0.3446], ["C", "2i", 0.2367, 0.215, 0.4617], ["C", "2i", 0.2514, 0.1263, 0.2438], ["C", "2i", 0.2988, 0.4838, 0.6859], ["C", "2i", 0.2869, 0.9075, 0.4802], ["C", "2i", 0.4049, 0.4908, 0.7836], ["C", "2i", 0.4045, 0.3654, 0.9373], ["O", "2i", 0.0469, 0.826, 0.8987], ["Cl", "2i", 0.1259, 0.7886, 0.2353], ["Cl", "2i", 0.32, 0.0073, 0.8404]], "relaxed_in": "r²SCAN+rVV10", "starting_structure": "a measured one from the Crystallography Open Database"}, "values": {"sites": {"N1": {"Vzz_1e21_V_per_m2": -3.94, "asymmetry": 0.11, "isotope": "14N", "quadrupole_coupling_size_MHz": 1.95, "highest_NQR_line_MHz": 1.52}, "N2": {"Vzz_1e21_V_per_m2": -4.18, "asymmetry": 0.05, "isotope": "14N", "quadrupole_coupling_size_MHz": 2.07, "highest_NQR_line_MHz": 1.58}, "H1": {"Vzz_1e21_V_per_m2": 2.56, "asymmetry": 0.08, "isotope": "2H", "quadrupole_coupling_size_MHz": 0.177, "highest_NQR_line_MHz": 0.136}, "H2": {"Vzz_1e21_V_per_m2": 2.72, "asymmetry": 0.03, "isotope": "2H", "quadrupole_coupling_size_MHz": 0.188, "highest_NQR_line_MHz": 0.142}, "H3": {"Vzz_1e21_V_per_m2": 2.52, "asymmetry": 0.08, "isotope": "2H", "quadrupole_coupling_size_MHz": 0.174, "highest_NQR_line_MHz": 0.134}, "H4": {"Vzz_1e21_V_per_m2": 2.59, "asymmetry": 0.08, "isotope": "2H", "quadrupole_coupling_size_MHz": 0.179, "highest_NQR_line_MHz": 0.138}, "H5": {"Vzz_1e21_V_per_m2": 2.72, "asymmetry": 0.1, "isotope": "2H", "quadrupole_coupling_size_MHz": 0.188, "highest_NQR_line_MHz": 0.146}, "H6": {"Vzz_1e21_V_per_m2": 2.75, "asymmetry": 0.1, "isotope": "2H", "quadrupole_coupling_size_MHz": 0.19, "highest_NQR_line_MHz": 0.148}, "H7": {"Vzz_1e21_V_per_m2": 2.69, "asymmetry": 0.11, "isotope": "2H", "quadrupole_coupling_size_MHz": 0.186, "highest_NQR_line_MHz": 0.145}, "H8": {"Vzz_1e21_V_per_m2": 2.74, "asymmetry": 0.02, "isotope": "2H", "quadrupole_coupling_size_MHz": 0.189, "highest_NQR_line_MHz": 0.143}, "H9": {"Vzz_1e21_V_per_m2": 2.65, "asymmetry": 0.11, "isotope": "2H", "quadrupole_coupling_size_MHz": 0.183, "highest_NQR_line_MHz": 0.142}, "H10": {"Vzz_1e21_V_per_m2": 2.7, "asymmetry": 0.03, "isotope": "2H", "quadrupole_coupling_size_MHz": 0.186, "highest_NQR_line_MHz": 0.141}, "H11": {"Vzz_1e21_V_per_m2": 2.59, "asymmetry": 0.04, "isotope": "2H", "quadrupole_coupling_size_MHz": 0.179, "highest_NQR_line_MHz": 0.136}, "H12": {"Vzz_1e21_V_per_m2": 2.62, "asymmetry": 0.09, "isotope": "2H", "quadrupole_coupling_size_MHz": 0.181, "highest_NQR_line_MHz": 0.14}, "H13": {"Vzz_1e21_V_per_m2": 2.62, "asymmetry": 0.04, "isotope": "2H", "quadrupole_coupling_size_MHz": 0.181, "highest_NQR_line_MHz": 0.138}, "H14": {"Vzz_1e21_V_per_m2": 2.63, "asymmetry": 0.04, "isotope": "2H", "quadrupole_coupling_size_MHz": 0.182, "highest_NQR_line_MHz": 0.138}, "H15": {"Vzz_1e21_V_per_m2": 2.66, "asymmetry": 0.02, "isotope": "2H", "quadrupole_coupling_size_MHz": 0.184, "highest_NQR_line_MHz": 0.139}, "U": {"Vzz_1e21_V_per_m2": 73.3, "asymmetry": 0.06, "Vzz_axis": "towards a neighbouring O"}, "C1": {"Vzz_1e21_V_per_m2": 4.29, "asymmetry": 0.16}, "C2": {"Vzz_1e21_V_per_m2": -3.16, "asymmetry": 0.12}, "C3": {"Vzz_1e21_V_per_m2": -3.21, "asymmetry": 0.07}, "C4": {"Vzz_1e21_V_per_m2": -2.38, "asymmetry": 0.28}, "C5": {"Vzz_1e21_V_per_m2": 0.4, "asymmetry": 0.16}, "C6": {"Vzz_1e21_V_per_m2": 4.2, "asymmetry": 0.05}, "C7": {"Vzz_1e21_V_per_m2": -0.8, "asymmetry": 0.78}, "C8": {"Vzz_1e21_V_per_m2": 1.0, "asymmetry": 0.46}, "O": {"Vzz_1e21_V_per_m2": 0.3, "asymmetry": 0.3, "isotope": "17O", "quadrupole_coupling_size_MHz": 0.188, "highest_NQR_line_MHz": 0.055}, "Cl1": {"Vzz_1e21_V_per_m2": 4.91, "asymmetry": 0.82, "isotope": "35Cl", "quadrupole_coupling_size_MHz": 9.69, "highest_NQR_line_MHz": 5.37}, "Cl2": {"Vzz_1e21_V_per_m2": -4.89, "asymmetry": 0.97, "isotope": "35Cl", "quadrupole_coupling_size_MHz": 9.66, "highest_NQR_line_MHz": 5.53}}}, "ground_state": {"method": "r²SCAN+rVV10", "program": "dft", "energy_above_hull_meV_per_atom": 153, "magnetic_order": "none"}, "notes_on_the_results": {"notes": ["Where the asymmetry is near 1, Vzz's sign and axis say little."]}, "run_times": {"this_property": ["r²SCAN+rVV10 single point with electric field gradients (57 atoms, 80 k-points, 800 eV cutoff): 90 s on 16 vCPUs (AMD EPYC)."]}}